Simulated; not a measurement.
{"formula": "BaCa3S4", "space_group": "P4/mmm", "property": "orbital make-up of the electronic states", "method": {"name": "r²SCAN+rVV10, with Löwdin's projections of the states", "program": "our DFT code", "known_error": "In our tests on 61 crystals, our DFT code and VASP agreed within 0.05 eV on a centre and 1 point on a share nine times in ten, but another choice of orbitals often changes a share by 10 to 60% of itself, and typically moves a centre by 0.1 eV, or by 0.3 for an early metal's d and 0.7 for a metal's p."}, "notes": ["Our DFT code projects the states on free atoms' orbitals, made orthogonal by Löwdin's method, and our own script averages over energy, so counts and shares are approximate.", "A shell's centre is the mean energy of the middle 80% of its filled states, over all its element's atoms, and its marks are the means around their 10% and 90% points. Its count includes its share of the bonds, so a formally empty shell has one too.", "Energies are from the valence-band top, and states are counted down to −17 eV. A shell may have gaps between its marks, so its centre is a mean and needn't be a level. Weight in a distant band can pull a mark far out, and the centre too.", "The shares of the highest filled and the lowest empty state are means over any states that are degenerate with them. Those within 0.3 eV can differ, since a flatter band nearby can outweigh that state.", "The rest of the states lies in shells that aren't named, such as most elements' outer s, or in no orbital, as between the atoms. Most metals' empty p shells aren't projected on, so their neighbours' counts and shares take in part of that weight.", "The empty d shells of Ba and Ca are projected on for the shares, and not for the counts.", "The d shells of Ba and Ca are wide enough to take in part of the neighbours' states, so their weight in the filled states can be too high.", "These states are calculated without spin–orbit coupling, which would split Ba 5p.", "The remaining notes are on the crystal's structure and ground state.", "The gap in r²SCAN+rVV10 is typically 20 to 30% too narrow, by our tests."], "structure": {"cell": {"a": 4.19, "c": 11.715}, "sites": [["Ba", "1a", 0, 0, 0], ["Ca", "1b", 0, 0, 0.5], ["Ca", "2h", 0.5, 0.5, 0.2598], ["S", "1c", 0.5, 0.5, 0], ["S", "1d", 0.5, 0.5, 0.5], ["S", "2g", 0, 0, 0.2634]], "relaxed_in": "r²SCAN+rVV10", "starting_structure": "a calculated one from the Open Quantum Materials Database"}, "values": {"filled_shells": {"Ba 5p": {"electrons_per_atom": 6.0, "centre_eV": -11.05, "lower_mark_eV": -12.3, "upper_mark_eV": -8.8}, "S 3p": {"electrons_per_atom": 5.4, "centre_eV": -1.34, "lower_mark_eV": -2.4, "upper_mark_eV": -0.6}}, "shares_within_0.3_eV_of_the_valence_band_top_percent": {"S 3p": 86, "Ba 5d": 4, "Ca 3d": 2, "the rest": 8}, "shares_within_0.3_eV_of_the_conduction_band_bottom_percent": {"Ca 3d": 47, "Ba 5d": 46, "S 3p": 2, "the rest": 4}, "shares_of_the_highest_filled_state_percent": {"S 3p": 88, "Ca 3d": 2, "the rest": 11}, "shares_of_the_lowest_empty_state_percent": {"Ba 5d": 56, "Ca 3d": 40, "the rest": 4}}, "ground_state": {"method": "r²SCAN+rVV10", "program": "our DFT code", "energy_above_hull_meV_per_atom": 92, "magnetic_order": "none"}, "notes_on_the_results": {"notes": ["The highest energy at which Ba 5p holds most of the states is −10.83 eV, with no empty range between that and the next filled states."]}, "run_times": {"this_property": ["Our DFT code, r²SCAN+rVV10 single point with density of states, 2 runs (8 atoms, 108 k-points, 845-point k-mesh for the density of states): 7 to 9 s each on 16 vCPUs (AMD EPYC).", "Of these, the runs added for the analysis of the shells (methods run: r²SCAN+rVV10) used 2.4 vCPU-minutes.", "Of these, the runs added for the analysis of the band edges (methods run: r²SCAN+rVV10) used 1.9 vCPU-minutes.", "A calculation may also rest on runs that weren't added for it."]}}